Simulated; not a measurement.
{"property": "XPS core-level shifts at a defect", "host": "wurtzite GaN", "formula": "GaN", "space_group": "P6_3mc", "defect": "an interstitial Ta", "symbol": "Ta_i(+3)", "charge": 3, "series": ["Core-level shifts of Ta in wurtzite GaN", "Core-level shifts of the host's atoms around an interstitial guest in wurtzite GaN"], "method": "Every value is calculated by DFT, and not measured, in the plane-wave PAW program VASP 6.6.1. The cell has 156 sites, on a lattice from r²SCAN in our DFT code, with one mean-value k-point, a cutoff of 410 eV, a finer grid for the density than usual and the PAW files Ga_d_GW, N and Ta_pv. The start is the lowest state of this charge in an earlier search of many sites, shapes and spins, in r²SCAN and HSE06. Its relaxation is in the meta-GGA r²SCAN, as a closed shell. That state's bonds, charges and core levels are used to choose at most three atoms, within 5.5 Å of the defect. On that structure, r²SCAN, the screened hybrid HSE06 and the GGA PBEsol give each one's binding energy as the difference of two total energies (ΔSCF), without and with a whole core hole. Its electron leaves the cell, the valence electrons relax, and the atoms and the other core electrons are held. The hole has no spin, and there is no spin–orbit coupling. Such an energy holds a constant of the PAW file, so only its shift is given, from a reference in the same supercell. Our own code aligns each cell with the perfect one by its far atoms' core levels, and takes out the potential of a charged defect's images, as Kumagai and Oba's point charges (Phys. Rev. B 89, 195205) in the crystal's calculated static permittivity. Bader charges are from critic2, with the smooth valence density summed in the whole density's basins, so they can differ from all-electron ones. The warm-ups start from neutral atoms' density, which in a charged cell draws a harmless warning from VASP's mixer (BRMIX).", "definitions": "A positive shift is to a higher binding energy. It's that between two peaks of one sample, with one Fermi level, in the limit of few defects. A defect that moves the Fermi level also moves all the peaks together, which isn't counted. A charged defect's own potential is counted, with no screening by free carriers or by a nearby defect of the other sign. The initial-state part is from the Kohn–Sham core level in the ground state, and the screening part is the rest, which is negative where the electrons screen the hole better than at the reference. The final state is the one that an SCF with a closed shell reached, and there are no satellites, widths or intensities. Few atoms lie beside a dilute defect, so a shift doesn't show that its peak could be seen. A small v is a vacancy.", "lab_check": "This method missed its lab check, whose mark was a mean miss of 25%. On 36 shifts of a host's atom with one or two known bonds changed, r²SCAN's mean miss was 0.63 eV, or 56% of the measured shifts' mean size (59% in HSE06 and 52% in PBEsol). Of the 34 that were measured at 0.3 eV or more, it gave 33 the right sign and 1 almost no shift, but it gave the smaller shift of Si–H in silicon the wrong sign. All are lines of O, C, Si, Ge or As, so no metal's line was checked, and none was measured at a lone defect in a bulk crystal. They are of the same bond at a surface, at an interface or in a film, where its strain, screening and charge differ. Our shift was too large in 13 of the 14 where our defect was charged (mostly O–H), and too small in 15 of the 22 where it was neutral. On 6 shifts between two forms of a guest, mostly in heavily doped or implanted samples, r²SCAN's mean miss was 2.55 eV (89%), with every sign right. Most of that miss is from two shifts in SiO₂ between forms of opposite charge, which it made about 2.5 times too large.", "known_error": "In our tests in r²SCAN, a cell about twice as large moved 35 shifts at 16 charged defects by a mean 0.02 eV (1.5% of their mean size) and at most 0.08, and 12 shifts at 6 neutral ones by a mean 0.04 eV (6%) and at most 0.15, at a deep defect in silicon. A cutoff of 600 eV with harder PAW files for the light elements moved 20 shifts by a mean 0.01 eV (0.7%). Like atoms' core levels in the perfect cells differ by up to 0.04 eV, and mostly by under 0.01, so a shift of under 0.1 eV means little. Searching 47 defects again, with three times the random moves, found a state that was over 0.1 eV lower at 5 of their 154 stable charges (3%), all in oxides.", "notes": ["In the search for starts, the same atoms had a lower state as another defect, so this one is metastable.", "The added Ta has taken a site of Ga, and the atom between the sites is the Ga that it ousted.", "In our test on one pair of gas molecules, the frozen core of this PAW file for Ta made the Ta 4f shift 16% larger than all-electron ΔSCF's in PySCF."], "lines": [{"line": "Ta 4f", "atom": "Ta1", "which": "the defect's own Ta", "neighbours_in_r²SCAN": "5 N at 1.97 to 2.72 Å and 1 Ga at 2.42 Å", "Bader_charge_in_r²SCAN_e": 2.21, "against": "the line of Ta_Ga(+2) in the same crystal", "shift_eV": {"r²SCAN": -0.4, "HSE06": -0.52, "PBEsol": -0.3}, "agreement_between_methods": "The three methods agree on the sign. They span 0.22 eV, or 54% of their mean size.", "parts_in_r²SCAN_eV": {"initial_state": -0.06, "screening": -0.34}, "alignment_and_images_included_in_r²SCAN_eV": 0.4, "reference_sites_in_r²SCAN": [{"neighbours": "4 N at 1.95 Å", "Bader_charge_e": 2.43}]}, {"line": "Ga 2p", "atom": "Ga2", "which": "part of the defect itself, on no site of Ga's own or sharing one", "neighbours_in_r²SCAN": "3 N at 1.93 to 2.01 Å, 1 Ta at 2.42 Å and 5 Ga at 2.45 to 2.49 Å", "Bader_charge_in_r²SCAN_e": 0.86, "against": "the line of Ga in the perfect crystal", "shift_eV": {"r²SCAN": 1.44, "HSE06": 1.49, "PBEsol": 1.4}, "agreement_between_methods": "The three methods agree on the sign. They span 0.09 eV, or 6% of their mean size.", "parts_in_r²SCAN_eV": {"initial_state": 2.05, "screening": -0.61}, "alignment_and_images_included_in_r²SCAN_eV": 1.07, "reference_sites_in_r²SCAN": [{"neighbours": "4 N at 1.95 Å", "Bader_charge_e": 1.61}]}, {"line": "N 1s", "atom": "N6", "which": "the N whose bonds the defect changes most, or one of several such, which is on or near a site of its own, 2.0 Å from the nearest part of the defect", "neighbours_in_r²SCAN": "1 Ta at 1.97 Å and 3 Ga at 1.98 to 1.99 Å", "Bader_charge_in_r²SCAN_e": -1.59, "against": "the line of N in the perfect crystal", "shift_eV": {"r²SCAN": 1.28, "HSE06": 1.31, "PBEsol": 1.25}, "agreement_between_methods": "The three methods agree on the sign. They span 0.06 eV, or 5% of their mean size.", "parts_in_r²SCAN_eV": {"initial_state": 1.4, "screening": -0.12}, "alignment_and_images_included_in_r²SCAN_eV": 1.05, "reference_sites_in_r²SCAN": [{"neighbours": "4 Ga at 1.95 Å", "Bader_charge_e": -1.61}]}], "structure_in_r²SCAN": {"shape": "One Ta lies 0.41 Å from a 4-fold site of Ga, with 5 N at 1.97 to 2.72 Å and 1 Ga at 2.42 Å. One Ga lies between the sites, with 3 N at 1.93 to 2.01 Å, 1 Ta at 2.42 Å and 5 Ga at 2.45 to 2.49 Å. Those two atoms are 2.42 Å apart.", "largest_force_eV_per_Å": 0.03, "triplet_above_the_closed_shell_at_this_structure_and_k_point_eV": 1.48, "nearest_and_most_shifted_atoms": {"columns": "atom, x, y and z (Å from the defect's middle), Bader charge (e), and initial-state shift (eV; Ga 2p, N 1s and Ta 4f) from its own site in the perfect crystal, or for one of the defect's own atoms from its reference", "rows": ["Ta1 0.750 0.432 -0.849 +2.21 -0.06", "Ga2 -0.749 -0.432 0.849 +0.86 +2.05", "N3 -2.315 0.481 1.512 -1.62 +1.91", "N4 -0.746 -2.244 1.514 -1.62 +1.90", "N5 0.895 -1.492 -1.243 -1.59 +1.40", "N6 -0.843 1.522 -1.242 -1.59 +1.40", "N7 0.908 0.524 1.458 -1.60 +1.88", "N8 2.491 1.435 -1.065 -1.61 +1.13", "Ga9 -2.455 0.525 -0.632 +1.59 +1.70", "Ga10 -0.781 -2.386 -0.633 +1.59 +1.70", "Ga11 1.030 -1.427 2.271 +1.56 +1.79", "Ga12 -0.718 1.611 2.271 +1.56 +1.79", "Ga13 -2.517 -1.452 2.285 +1.57 +1.70", "N14 0.849 0.489 -3.569 -1.65 +1.48", "N15 -2.374 -1.366 -1.158 -1.59 +1.27", "Ga16 2.506 1.446 -3.080 +1.61 +1.14"]}, "references": {"Ta_Ga(+2)": "One Ta lies on a 4-fold site of Ga, with 4 N at 1.95 Å."}, "primitive_cell_Å": ["3.1839 0.0000 0.0000", "-1.5920 2.7574 0.0000", "0.0000 0.0000 5.1846"], "supercell_matrix": [[3, -1, 1], [-2, -3, 2], [1, -2, -2]], "nearest_image_Å": 12.6}, "run_times": ["r²SCAN relaxation in VASP, with core levels and a triplet's single point, 2 runs (156 to 157 atoms): 843 to 1,646 s each on 16 vCPUs (AMD EPYC, Intel Xeon).", "r²SCAN relaxation of the perfect cell in VASP, with core levels (156 atoms): 701 s on 16 vCPUs (AMD EPYC).", "r²SCAN single point in VASP, and its Bader charges in critic2, 3 runs (156 to 157 atoms): 605 to 715 s each on 16 vCPUs (AMD EPYC).", "r²SCAN single points without a core hole and with each, in VASP, from a semilocal warm-up, 4 runs (156 to 157 atoms): 970 to 2,898 s each on 16 vCPUs (AMD EPYC, Intel Xeon).", "HSE06 single point without a core hole, in VASP, from a semilocal warm-up, 3 runs (156 to 157 atoms): 2,517 to 3,015 s each on 16 vCPUs (AMD EPYC, Intel Xeon).", "HSE06 single point with a core hole, in VASP, from a semilocal warm-up, 6 runs (156 to 157 atoms): 1,786 to 3,534 s each on 16 vCPUs (AMD EPYC, Intel Xeon).", "PBEsol single points without a core hole and with each, in VASP, from a semilocal warm-up, 4 runs (156 to 157 atoms): 486 to 1,486 s each on 16 vCPUs (AMD EPYC, Intel Xeon).", "PBEsol single point without a core hole, in VASP, from a semilocal warm-up (156 atoms): 181 s on 16 vCPUs (Intel Xeon)."]}